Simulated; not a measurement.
{"formula": "LaYAu2", "space_group": "P4/mmm", "property": "Bader charges", "method": {"name": "r²SCAN, with Bader's analysis of the density", "program": "our DFT code", "known_error": "In our tests on over 100 crystals, our DFT code's and VASP's mean charges of an element differed by 0.01 e in the median, and by about 0.3 e at most, in perchlorates, where our DFT code's match a calculation with all the electrons."}, "notes": ["A Bader charge is not an oxidation state: in a salt it's usually smaller, and in an alloy it also counts how the atoms share the space.", "Our own script averages the atoms' charges, and gives any maximum of the density on a bond between two like atoms of a non-metal or metalloid to those atoms.", "Electrons between the atoms, as in an electride, count as an atom's unless the density has a maximum there.", "The values leave out spin–orbit coupling."], "caution": "The crystal's structure or ground state is in some doubt; see the notes after the results.", "values": {"mean_charges_e": {"La": 1.44, "Y": 1.75, "Au": -1.6}, "mean_basin_volumes_Å3": {"La": 23.0, "Y": 15.3, "Au": 30.4}}, "structure": {"cell": {"a": 3.639, "c": 7.487}, "sites": [["La", "1a", 0, 0, 0], ["Y", "1b", 0, 0, 0.5], ["Au", "2h", 0.5, 0.5, 0.2784]], "relaxed_in": "r²SCAN", "starting_structure": "a calculated one from the Alexandria database"}, "ground_state": {"method": "r²SCAN", "program": "our DFT code", "energy_above_hull_meV_per_atom": 52, "magnetic_order": "none"}, "notes_on_the_results": {"notes": ["The remaining notes are on the crystal's structure and ground state.", "Another structure of this formula, one from OQMD in space group Amm2, lies 32 meV per atom below the crystal."]}, "run_times": {"this_property": ["Our DFT code, r²SCAN single point with Bader charges (4 atoms, 2,028 k-points): 15 s on 4 vCPUs (AMD EPYC)."]}}